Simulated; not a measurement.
{"formula": "MoMn2Ni9", "space_group": "P4/mmm", "property": "Bader charges", "method": {"name": "r²SCAN, with Bader's analysis of the density", "program": "our DFT code", "known_error": "In our tests on over 100 crystals, our DFT code's and VASP's mean charges of an element differed by 0.01 e in the median, and by about 0.3 e at most, in perchlorates, where our DFT code's match a calculation with all the electrons."}, "notes": ["Sites are numbered by element in the order of the structure's list, and are given only where an element's atoms differ by 0.05 e or more.", "A Bader charge is not an oxidation state: in a salt it's usually smaller, and in an alloy it also counts how the atoms share the space.", "Our own script averages the atoms' charges, and gives any maximum of the density on a bond between two like atoms of a non-metal or metalloid to those atoms.", "Electrons between the atoms, as in an electride, count as an atom's unless the density has a maximum there.", "The remaining notes are on the crystal's structure and ground state.", "r²SCAN can give a metal moments that are too large, or that the real one lacks, and can choose the wrong order."], "caution": "The crystal's structure or ground state is in some doubt; see the notes after the results.", "structure": {"cell": {"a": 3.564, "c": 10.731}, "sites": [["Mo", "1a", 0, 0, 0], ["Mn", "2g", 0, 0, 0.3376], ["Ni", "1c", 0.5, 0.5, 0], ["Ni", "2e", 0, 0.5, 0.5], ["Ni", "2h", 0.5, 0.5, 0.3328], ["Ni", "4i", 0, 0.5, 0.1665]], "relaxed_in": "r²SCAN", "starting_structure": "a calculated one from the Alexandria database"}, "values": {"mean_charges_e": {"Mo": 0.77, "Mn": 0.69, "Ni": -0.24}, "charges_of_unlike_sites_e": {"Ni1": -0.27, "Ni2": -0.23, "Ni3": -0.22, "Ni4": -0.24}, "mean_basin_volumes_Å3": {"Mo": 12.8, "Mn": 10.2, "Ni": 11.5}}, "ground_state": {"method": "r²SCAN", "program": "our DFT code", "energy_above_hull_meV_per_atom": 21, "magnetic_order": "antiferromagnetic", "kind_of_order_is_decided_in_this_method": false}, "notes_on_the_results": {"notes": ["The remaining notes are on the crystal's structure and ground state.", "The magnetic order is undecided, since the lowest states are too close to rank with confidence."]}, "run_times": {"this_property": ["Our DFT code, r²SCAN single point with Bader charges (24 atoms, 392 k-points, spin-polarised): 71 s on 16 vCPUs (AMD EPYC)."]}}